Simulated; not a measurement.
{"formula": "Sn7GeO16", "space_group": "Immm", "property": "Mössbauer parameters", "of": {"nucleus": "119Sn"}, "method": {"name": "r²SCAN", "program": "dft", "known_error": "In our tests its isomer shifts missed 27 measured ones by 0.12 mm/s on average, and its splittings were typically a quarter off, and too large for tin(II)."}, "notes": ["The parameters are for atoms at rest. Velocities are for the γ ray of 23.87 keV. The splitting has the sign of eQVzz, for the excited level's tabulated quadrupole moment Q of −132 mb (Stone, IAEA, INDC(NDS)-0833, 2021). A site's number counts its element's sites in the structure's order.", "The isomer shift is against CaSnO₃ or SnO₂, from the density at the nucleus by a straight line that is fitted to the measured shifts of 27 sites. How well it ranks similar crystals hasn't been tested.", "Spin–orbit coupling is left out, which can move the gradients at and beside Sn. In our tests it moved some heavy elements' by next to nothing, and Bi's in Bi₂Se₃ by over half.", "The remaining notes are on the crystal's structure and ground state.", "The gap of an oxide of Zn, Cd, In or tetravalent Sn in r²SCAN is often half the real one."], "structure": {"cell": {"a": 6.671, "b": 6.682, "c": 12.634}, "sites": [["Sn", "2a", 0, 0, 0], ["Sn", "4i", 0, 0, 0.2544], ["Sn", "4j", 0.5, 0, 0.1233], ["Sn", "4j", 0.5, 0, 0.3765], ["Ge", "2c", 0.5, 0.5, 0], ["O", "4e", 0.3035, 0, 0], ["O", "4f", 0.2051, 0.5, 0], ["O", "8l", 0, 0.1872, 0.3849], ["O", "8l", 0, 0.1944, 0.1268], ["O", "8m", 0.3064, 0, 0.2491]], "relaxed_in": "r²SCAN", "starting_structure": "an ordered model of a disordered alloy, made by putting other elements into a structure from the Materials Project or the Crystallography Open Database and relaxing it with the learned potential PET-OMat"}, "values": {"sites": {"Sn1": {"isomer_shift_mm_per_s": 0.0, "quadrupole_splitting_mm_per_s": -0.57, "Vzz_1e21_V_per_m2": 6.84, "asymmetry": 0.09, "Vzz_axis": "along b"}, "Sn2": {"isomer_shift_mm_per_s": 0.04, "quadrupole_splitting_mm_per_s": -0.64, "Vzz_1e21_V_per_m2": 7.45, "asymmetry": 0.46, "Vzz_axis": "along b"}, "Sn3": {"isomer_shift_mm_per_s": 0.03, "quadrupole_splitting_mm_per_s": 0.58, "Vzz_1e21_V_per_m2": -6.86, "asymmetry": 0.27, "Vzz_axis": "along c"}, "Sn4": {"isomer_shift_mm_per_s": 0.05, "quadrupole_splitting_mm_per_s": -0.43, "Vzz_1e21_V_per_m2": 5.24, "asymmetry": 0.04, "Vzz_axis": "along a"}}, "mean_isomer_shift_mm_per_s": 0.04}, "ground_state": {"method": "r²SCAN", "program": "dft", "energy_above_hull_meV_per_atom": 20, "magnetic_order": "none"}, "notes_on_the_results": {"notes": ["By Löwdin's projections, Sn1's valence shell holds 0.79 s and 1.43 p electrons, of which the p orbital along the axis of Vzz holds 0.46 electrons, and the two across it 0.48 each on average; Sn2's valence shell holds 0.81 s and 1.43 p electrons, of which the p orbital along the axis of Vzz holds 0.46 electrons, and the two across it 0.48 each on average; Sn3's valence shell holds 0.80 s and 1.43 p electrons, of which the p orbital along the axis of Vzz holds 0.47 electrons, and the two across it 0.48 each on average. These counts move charge from anions to cations, so they compare only between sites with like neighbours, and to about 0.03 electron. In our tests an imbalance of under 0.2 electron followed the gradient poorly. In a few test crystals an s electron was worth about +3.6 mm/s of shift, and a p electron −0.4."]}, "run_times": {"this_property": ["r²SCAN single point with electric field gradients (24 atoms, 128 k-points): 20 s on 4 vCPUs (AMD EPYC).", "r²SCAN single point (24 atoms, 128 k-points): 30 s on 4 vCPUs (AMD EPYC).", "Together these used 3.3 vCPU-minutes."]}}